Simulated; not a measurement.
{"formula": "K2Pu2Cl7", "space_group": "Cmmm", "property": "relaxed structure and formation energy", "method": {"name": "r²SCAN+rVV10", "program": "dft", "known_error": "On compounds of Pa to Cm in our tests, with or without rVV10, it missed over 50 measured formation enthalpies by 0.07 to 0.08 eV per atom and 147 volumes by 2.2% on average."}, "notes": ["A learned potential took the relaxation's first steps, and DFT finished it. No distortion of lower symmetry was looked for, except any that an order of spins or orbitals brings, so the crystal may be unstable against one.", "The values with spin–orbit coupling rest on a further run, with no atom moved and the spins started along c. All the others leave it out. With Pa to Cm we haven't tested the coupling's effect on the formation energy against measurement, and it can differ much between functionals and between programs.", "The hull is built from a list of measured and predicted phases of these elements, in the same method. Most of those were relaxed by a learned potential and then loosely by DFT, which in a few left the potential's cell as it was.", "In our tests the cohesive energies of Th to Cm missed by up to 1 eV per atom.", "The density takes Pu's mass number as 244.", "A label such as Cl1 counts that element's sites, in the structure's order.", "The formation energy is relative to bcc K, distorted δ-Pu (not its usual form, antiferromagnetic in r²SCAN+rVV10, unlike the real metal) and Cl₂ molecules.", "Our list of phases has no other structure of this formula, so none was compared.", "A partly filled 5f shell has several states in r²SCAN, and a calculation can end in one that is up to 0.1 eV per atom above the lowest, with another gap and another ranking of the magnetic orders. In our tests, r²SCAN's volumes for metals with moments on plutonium ran from 6% too small to 10% too large. In our tests, r²SCAN put plutonium's dihalides, Pu₂Cl₅ and Pu₂Br₅ 50 to 150 meV per atom below mixtures of the metal and the trihalide. That is doubtful, since a study of the phase diagram of Pu and PuCl₃ found no lower chloride (Los Alamos report LADC-5728).", "The moments on plutonium are the spins alone, without the orbital moment, which opposes the spin and is usually as large or larger. The real moments on plutonium, and their order, may be quite different, and in many such metals they vanish. With five 5f electrons plutonium's real moment is about 1 μB at most, and with six it is zero, so a larger spin here doesn't mean a larger real moment.", "Plutonium has no stable isotope, so this crystal is radioactive.", "Without a U, r²SCAN+rVV10 can turn an insulating oxide or halide with moments into a metal.", "r²SCAN+rVV10 can give a metal moments that are too large, or that the real one lacks, and can choose the wrong order."], "caution": "Some of these results are doubtful; see the notes after them.", "values": {"formation_energy_eV_per_atom": -2.392, "energy_above_hull_meV_per_atom": 34, "cohesive_energy_eV_per_atom": 4.07, "band_gap_eV": 0.0, "states_at_fermi_level_per_eV_per_atom": 0.72, "unenhanced_sommerfeld_coefficient_mJ_per_K2_per_mol_of_atoms": 1.69, "density_g_per_cm3": 4.08, "volume_Å3_per_atom": 30.16, "magnetic_order": "ferromagnetic", "kind_of_order_is_decided_in_this_method": false, "net_moment_μB_per_formula_unit": 11.0, "formation_energy_with_spin_orbit_eV_per_atom": -2.351, "band_gap_with_spin_orbit_eV": 0.0, "states_at_fermi_level_with_spin_orbit_per_eV_per_atom": 0.79, "dimensions_of_bonding": 3, "is_polar": false, "nearest_neighbours_Å": {"Pu–Cl": 2.84, "K–Cl": 3.02}, "neighbours": {"K": "6 Cl (2 at 3.02 and 4 at 3.17 Å)", "Pu": "7 Cl (2 at 2.84, 4 at 2.86 and 1 at 2.89 Å)", "Cl1": "2 Pu at 2.89 Å (180° apart)", "Cl2": "2 Pu at 2.84 Å and 2 K at 3.02 Å", "Cl3": "2 Pu at 2.86 Å (104° apart) and 2 K at 3.17 Å"}, "lowest_mixture_of_other_formulas": [{"formula": "K2PuCl5", "space_group": "Pnma", "share_of_atoms": 0.727, "formation_energy_eV_per_atom": -2.459, "structure_is_from": "the Materials Project"}, {"formula": "Pu2Cl5", "space_group": "C2/c", "share_of_atoms": 0.255, "formation_energy_eV_per_atom": -2.505, "structure_is_from": "OQMD"}, {"formula": "Pu", "share_of_atoms": 0.018}], "energy_above_that_mixture_meV_per_atom": 34}, "structure": {"cell": {"a": 8.965, "b": 10.358, "c": 7.147}, "sites": [["K", "4g", 0.2625, 0, 0], ["Pu", "4j", 0, 0.2209, 0.5], ["Cl", "2c", 0.5, 0, 0.5], ["Cl", "4k", 0, 0, 0.2658], ["Cl", "8m", 0.25, 0.25, 0.2545]], "relaxed_in": "r²SCAN+rVV10", "before_relaxation": {"source": "a calculated one from the Alexandria database", "space_group": "Cmmm", "cell": {"a": 9.094, "b": 10.388, "c": 7.382}, "sites": [["K", "4g", 0.2531, 0, 0], ["Pu", "4j", 0, 0.2223, 0.5], ["Cl", "2c", 0.5, 0, 0.5], ["Cl", "4k", 0, 0, 0.274], ["Cl", "8m", 0.25, 0.25, 0.2618]]}}, "notes_on_the_results": {"notes": ["The states at the Fermi level are averaged over about 0.1 eV. Its bands overlap so little that this average may be what gives it most of them, so they and the Sommerfeld coefficient are only rough.", "Through its 7 Cl, Pu shares edges with 3 Pu, and a corner with 1 Pu. That count leaves out K.", "The magnetic order is undecided, since the lowest states are too close to rank with confidence.", "Any gap is under 0.05 eV, as the valence and conduction bands touch or nearly do. DFT can miss strong correlation in the 5f bands of plutonium, so the real states at the Fermi level may be quite different."]}, "run_times": {"relaxation_and_ground_state": ["The learned potential PET-OMat, first guess at the structure, which DFT may not use (11 atoms): 7 s on 4 vCPUs (AMD EPYC).", "r²SCAN+rVV10 single point (11 atoms, 32 k-points, spin-polarised): 1.8 min on 4 vCPUs (Intel Xeon).", "r²SCAN+rVV10 single point, 20 runs (spin-polarised): from 12 s (11 atoms, 96 k-points, light settings) to 4.2 min (44 atoms, 96 k-points) on 16 vCPUs, summing to 19 min.", "r²SCAN+rVV10 relaxation (11 atoms, 128 k-points, spin-polarised, 7 steps): 3.5 min on 16 vCPUs (Intel Xeon).", "r²SCAN+rVV10 single point with band energies, 2 runs (11 atoms, 384 k-points, spin-polarised): 77 s (bands at 23 k-points) and 2.0 min (bands at 140 k-points) on 16 vCPUs (Intel Xeon).", "r²SCAN+rVV10 single point with density of states (11 atoms, 64 k-points, 512-point k-mesh for the density of states, spin-polarised): 21 s on 16 vCPUs (AMD EPYC).", "r²SCAN+rVV10+SOC single point with density of states (11 atoms, 64 k-points, 512-point k-mesh for the density of states): 6.8 min on 16 vCPUs (Intel Xeon).", "Together these used 8.9 vCPU-hours."]}}